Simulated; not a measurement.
{"formula": "Pb2(C2O4)Cl2", "space_group": "C2/m", "property": "phonon spectrum", "method": {"name": "harmonic phonons by finite displacements in r²SCAN", "program": "The DFT code for the forces and phonopy 4.13 for the interpolation, with our own scripts for the force constants and sums", "known_error": "In our tests of r²SCAN on insulators without moments, the highest optical frequency at Γ, without any longitudinal shift, was typically 1.3% from the measured one (91 crystals) and the entropy at 298 K 1.2% (62), with nine in ten within about 6 and 4%, but one soft polar mode was 30% too low."}, "notes": ["The force constants are from frozen waves at 10 distinct wavevectors, on a superlattice that is at least 11 Å across.", "The LO–TO splitting is from Born charges and ε∞ found by perturbation theory with r²SCAN.", "The optical frequencies at Γ are without the shift of the longitudinal modes.", "The sums over the modes are given whether or not the crystal survives to each temperature, and leave out anharmonicity and thermal expansion.", "An instability between the calculated wavevectors could be missed, as could a weak one to a uniform strain.", "The Debye temperature is that of a Debye spectrum with the same mean frequency, and can lie far from the usual one, which rests on the sound waves.", "The dispersion's lines are in the reciprocal axes of the conventional cell, and run from Γ up to the wave that doubles the primitive cell. A point with * is interpolated, which is least sure for the lowest branches, and can make a real mode imaginary. At ζ = 0 the longitudinal modes have their shift for that direction.", "Wavevectors q are in the reciprocal axes of the conventional cell.", "The vibrations are calculated without spin–orbit coupling, which can shift them with such heavy atoms.", "The remaining notes are on the crystal's structure and ground state.", "The gap in r²SCAN is typically 20 to 30% too narrow, by our tests."], "structure": {"cell": {"a": 5.933, "b": 5.902, "c": 9.474, "beta": 95.64}, "sites": [["Pb", "4i", 0.2332, 0, 0.2758], ["C", "4g", 0, 0.3686, 0], ["O", "8j", 0.057, 0.2708, 0.8914], ["Cl", "4i", 0.2718, 0, 0.6164]], "relaxed_in": "r²SCAN", "starting_structure": "a calculated one from the Materials Project"}, "values": {"has_imaginary_modes": false, "highest_frequency_cm-1": 1728, "optical_frequencies_at_gamma_cm-1": [34, 35, 58, 68, 90, 102, 114, 122, 122, 136, 157, 206, 220, 231, 232, 232, 370, 466, 486, 582, 759, 860, 897, 1330, 1452, 1579, 1650], "highest_longitudinal_frequency_at_gamma_cm-1": 1728, "frequencies_at_zone_boundary_cm-1": {"q = (0, 0, 1/2)": [20, 21, 29, 32, 49, 74, 79, 80, 92, 95, 132, 135, 167, 180, 206, 229, 232, 232, 248, 372, 467, 486, 582, 759, 860, 897, 1330, 1452, 1579, 1728], "q = (1/2, 1/2, 1/2)": [32, 34, 45, 52, 90, 94, 117, 117, 121, 128, 129, 144, 153, 174, 192, 207, 224, 240, 242, 358, 478, 487, 584, 775, 856, 891, 1337, 1453, 1592, 1605], "q = (1/2, 1/2, 0)": [34, 34, 47, 64, 85, 95, 110, 118, 122, 131, 132, 143, 152, 168, 186, 210, 224, 242, 245, 357, 478, 487, 584, 776, 856, 891, 1337, 1452, 1590, 1604], "q = (1, 0, 0)": [40, 49, 50, 55, 64, 70, 85, 85, 86, 106, 126, 130, 137, 142, 188, 194, 218, 235, 248, 372, 490, 508, 578, 773, 850, 892, 1337, 1454, 1581, 1595], "q = (1, 0, 1/2)": [45, 46, 52, 61, 62, 67, 81, 82, 91, 107, 127, 128, 138, 144, 188, 195, 218, 237, 245, 373, 489, 508, 578, 773, 850, 892, 1337, 1454, 1581, 1595]}, "dispersion_cm-1": {"(ζ, 0, 0)": {"ζ = 0": [0, 0, 0, 34, 35, 68, 89, 102, 114, 122, 122, 135, 157, 177, 206, 228, 231, 231, 232, 371, 486, 489, 582, 759, 860, 897, 1330, 1452, 1579, 1652], "ζ = 1/2": [39, 42, 52, 61, 69, 71, 87, 113, 116, 121, 124, 128, 154, 157, 181, 209, 214, 232, 250, 371, 487, 502, 580, 764, 857, 894, 1333, 1453, 1587, 1610], "ζ = 1": [40, 49, 50, 55, 64, 70, 85, 85, 86, 106, 126, 130, 137, 142, 188, 194, 218, 235, 248, 372, 490, 508, 578, 773, 850, 892, 1337, 1454, 1581, 1595]}, "(0, ζ, 0)": {"ζ = 0": [0, 0, 0, 34, 35, 58, 90, 102, 114, 120, 122, 136, 157, 182, 206, 220, 231, 232, 238, 370, 466, 486, 582, 767, 860, 897, 1338, 1452, 1579, 1650], "ζ = 1/2": [33, 40, 52, 52, 69, 70, 85, 96, 121, 124, 128, 139, 148, 168, 195, 215, 225, 240, 244, 358, 479, 484, 584, 779, 855, 890, 1341, 1453, 1579, 1616], "ζ = 1": [40, 49, 50, 55, 64, 70, 85, 85, 86, 106, 126, 130, 137, 142, 188, 194, 218, 235, 248, 372, 490, 508, 578, 773, 850, 892, 1337, 1454, 1581, 1595]}, "(0, 0, ζ)": {"ζ = 0": [0, 0, 0, 34, 35, 60, 68, 102, 114, 118, 122, 122, 157, 181, 206, 231, 231, 232, 248, 372, 467, 486, 582, 759, 860, 897, 1330, 1452, 1579, 1728], "ζ = 1/4*": [14, 15, 23, 34, 39, 64, 70, 95, 103, 103, 130, 131, 162, 181, 206, 229, 232, 232, 248, 372, 467, 486, 582, 759, 860, 897, 1330, 1452, 1579, 1728], "ζ = 1/2": [20, 21, 29, 32, 49, 74, 79, 80, 92, 95, 132, 135, 167, 180, 206, 229, 232, 232, 248, 372, 467, 486, 582, 759, 860, 897, 1330, 1452, 1579, 1728]}}, "density_of_states": {"bin_width_cm-1": 100, "percent_of_modes": [25, 25, 14, 3, 6, 4, 0, 3, 7, 0, 0, 0, 0, 3, 3, 4, 3, 0]}, "mean_frequency_cm-1": 429, "mean_frequency_by_element_cm-1": {"Pb": 63, "C": 956, "O": 499, "Cl": 128}, "debye_temperature_of_the_mean_frequency_K": 823, "widest_gap_cm-1": 433, "branch_groups": [{"branches": 19, "range_cm-1": [0, 254], "kinetic_energy_percent": {"Pb": 32, "Cl": 32, "O": 31}}, {"branches": 1, "range_cm-1": [357, 373], "kinetic_energy_percent": {"O": 94}}, {"branches": 2, "range_cm-1": [466, 508], "kinetic_energy_percent": {"O": 62, "C": 38}}, {"branches": 1, "range_cm-1": [578, 587], "kinetic_energy_percent": {"O": 83, "C": 17}}, {"branches": 1, "range_cm-1": [759, 779], "kinetic_energy_percent": {"O": 73, "C": 27}}, {"branches": 1, "range_cm-1": [850, 860], "kinetic_energy_percent": {"C": 88, "O": 12}}, {"branches": 1, "range_cm-1": [890, 897], "kinetic_energy_percent": {"O": 72, "C": 28}}, {"branches": 1, "range_cm-1": [1330, 1341], "kinetic_energy_percent": {"O": 56, "C": 44}}, {"branches": 1, "range_cm-1": [1452, 1454], "kinetic_energy_percent": {"C": 63, "O": 37}}, {"branches": 2, "range_cm-1": [1579, 1728], "kinetic_energy_percent": {"C": 74, "O": 26}}], "zero_point_energy_meV_per_atom": 79.8, "vibrational_free_energy_meV_per_atom": {"50 K": 79, "100 K": 75, "200 K": 58, "298 K": 33, "600 K": -78, "1000 K": -277}, "vibrational_entropy_J_per_K_mol_atoms": {"50 K": 4.6, "100 K": 11.2, "200 K": 20.9, "298 K": 27.8, "600 K": 41.8, "1000 K": 53.3}, "isochoric_heat_capacity_J_per_K_mol_atoms": {"50 K": 6.9, "100 K": 11.9, "200 K": 16.1, "298 K": 18.2, "600 K": 21.7, "1000 K": 23.4}, "isochoric_specific_heat_at_298_K_J_per_g_K": 0.318, "mean_on_site_force_constant_N_per_m": {"Pb": 66, "C": 850, "O": 405, "Cl": 37}, "rms_displacement_along_one_axis_at_298_K_Å": {"Pb": 0.128, "C": 0.105, "O": 0.122, "Cl": 0.135}, "rms_displacement_along_one_axis_at_0_K_Å": {"Pb": 0.04, "C": 0.056, "O": 0.065, "Cl": 0.064}, "rms_displacement_by_axis_at_298_K_Å": {"Pb": {"a": 0.13, "b": 0.127, "c": 0.126}, "C": {"a": 0.109, "b": 0.103, "c": 0.101}, "O": {"a": 0.138, "b": 0.112, "c": 0.112}, "Cl": {"a": 0.139, "b": 0.141, "c": 0.124}}}, "ground_state": {"method": "r²SCAN", "program": "dft", "energy_above_hull_meV_per_atom": 49, "magnetic_order": "none"}, "notes_on_the_results": {"notes": ["The zone's boundary is listed only where a wave doubles the cell. The softest mode there has 90% of its kinetic energy on Pb, and moves the atoms mostly along a. Pb moves furthest."]}, "run_times": {"this_property": ["r²SCAN single point, 19 runs (10 atoms, 128 k-points): 14 to 20 s each on 4 vCPUs (AMD EPYC), summing to 5.6 min.", "r²SCAN single point, 92 runs: from 8 s (20 atoms, 64 k-points) to 34 s (40 atoms, 32 k-points) on 16 vCPUs, summing to 25 min.", "r²SCAN DFPT permittivity and Born charges with their ground state (10 atoms, 64 k-points, further k-points of its own for the field's response): 13 s on 16 vCPUs (AMD EPYC).", "phonopy, phonon spectrum and thermal properties from given force constants (10 atoms): 4 s on 4 vCPUs (Intel Xeon).", "phonopy, phonon density of states from given force constants (10 atoms): 3 s on 4 vCPUs (AMD EPYC).", "phonopy, phonon dispersion from given force constants (10 atoms): 2 s on 4 vCPUs (AMD EPYC).", "Together these used 7.1 vCPU-hours."]}}